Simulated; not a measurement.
{"material": "amorphous Sr₀.₇Ga₀.₃O₁.₁₅ on Ge", "family": "amorphous insulators on silicon, germanium and other cubic channels", "design": {"channel": "Ge", "host": "Sr", "guest": "Ga", "share": 0.3, "nitrogen": 0}, "what": "one cell of amorphous Sr₀.₇Ga₀.₃O₁.₁₅", "formula": "Ga14Sr33O54", "method": "Quenched from the melt with the learned potential PET-MAD, which also gave the vibrations, and relaxed with its cell in r²SCAN (our DFT code). The gap with vibrations is from one snapshot, so its difference from the gap at rest is noisy. A gap is at Γ. It passes over one filled level for every 20 anions, and up to as many empty ones that are spread over fewer than ten atoms. Our DFT code is version 0.2.0, and VASP is version 6.6.1, in our patched build r10. PET-MAD gives forces in two ways, as the gradient of its energy and by a quicker direct prediction, which needn't agree with it. This cell was quenched with the gradient, and the glasses in the method's own check against measurements with the direct forces. The optical permittivity is from r²SCAN in VASP.", "check_against_measurements": {"summary": "This method failed its check, against internal photoemission from one group on 12 channels and photoemission from seven groups on silicon. Between channels, a change in the insulator's conduction edge over the channel's valence edge was 0.68 eV off (root mean square), where 0.5 was allowed and predicting no change gives 0.70. A change of insulator was 0.69 eV off for electrons, against 0.64, and 0.87 for holes, against 0.92. Without silica, both were about twice as far off as predicting no change. Against internal photoemission, the conduction edges of insulators other than silica lay 0.5 eV too low on silicon, on average, and 0.5 eV too high on germanium. Barriers for holes were 0.7 eV too high on average, and Al₂O₃'s and HfO₂'s on silicon 0.9 to 2.3 eV too high. Nine of the alloy channels weren't compared, SiGe among them. The channel's gap, which the barrier for electrons subtracts, is unchecked, as are the density, the permittivity and the bonds.", "properties": {}}, "caveats": ["By our own rule, a cell is partly crystallised if its cations' strongest Bragg peak is over half a perfect crystal's. Glassy ones have 0.15 to 0.4 of it, and some lie between.", "The hybrid's gaps of these glasses can miss those of real films by about 2 eV either way. Silica's is 9.9 eV against a measured 8.9 (Afanas'ev and Stesmans, 2000)."], "quench_ps": 13.8, "partly_crystallised": false, "density_g_cm3": 4.476, "optical_permittivity_zz": 3.18, "gap_ev": {"r2scan": 2.801, "hse06": 3.793, "dielectric_dependent_pbe0": 5.085, "dielectric_dependent_pbe0_with_vibrations": 4.81}, "cations": {"Ga": {"anions_around": 4.0, "median_bond_angstrom": 1.853}, "Sr": {"anions_around": 5.788, "median_bond_angstrom": 2.555}}, "largest_force_left_ev_angstrom": 0.018, "structure_from_learned_potential": {"lattice_angstrom": [[12.087, 0.0, 0.0], [0.0, 12.087, 0.0], [0.0, 0.0, 12.087]], "sites_fractional": [["Ga", 0.839, 0.6473, 0.9199], ["Sr", 0.5477, 0.0117, 0.1443], ["Sr", 0.7818, 0.4745, 0.4801], ["O", 0.5383, 0.8341, 0.0411], ["Sr", 0.6152, 0.7085, 0.1606], ["O", 0.5594, 0.9157, 0.3152], ["O", 0.177, 0.0043, 0.4239], ["Sr", 0.9829, 0.6179, 0.6934], ["O", 0.7509, 0.0172, 0.4492], ["Sr", 0.515, 0.685, 0.5494], ["O", 0.9901, 0.6436, 0.9234], ["Ga", 0.1474, 0.7034, 0.1803], ["Sr", 0.306, 0.1409, 0.562], ["O", 0.8654, 0.5993, 0.3311], ["O", 0.4156, 0.0334, 0.9645], ["Sr", 0.7528, 0.1856, 0.0656], ["O", 0.7559, 0.0272, 0.1997], ["Sr", 0.407, 0.6175, 0.8985], ["Ga", 0.1902, 0.3635, 0.8002], ["Ga", 0.3232, 0.0935, 0.0731], ["Sr", 0.3442, 0.8463, 0.0215], ["Sr", 0.6848, 0.5655, 0.7245], ["O", 0.6772, 0.316, 0.4077], ["O", 0.0333, 0.1346, 0.2528], ["O", 0.8624, 0.1759, 0.8919], ["O", 0.232, 0.7667, 0.292], ["O", 0.053, 0.0324, 0.8284], ["Sr", 0.15, 0.9621, 0.2246], ["Ga", 0.2914, 0.3361, 0.0056], ["O", 0.7189, 0.6753, 0.5082], ["Sr", 0.0327, 0.985, 0.6149], ["Sr", 0.857, 0.5058, 0.1329], ["Ga", 0.2437, 0.8253, 0.6927], ["O", 0.3248, 0.7709, 0.5705], ["Sr", 0.3572, 0.5529, 0.2024], ["O", 0.9786, 0.3617, 0.0564], ["Ga", 0.9027, 0.0312, 0.8428], ["Ga", 0.7112, 0.9405, 0.3243], ["O", 0.7767, 0.5048, 0.9241], ["Sr", 0.5759, 0.114, 0.4346], ["O", 0.4273, 0.17, 0.7628], ["O", 0.2458, 0.662, 0.0673], ["Ga", 0.536, 0.3831, 0.4557], ["O", 0.4515, 0.0108, 0.5297], ["O", 0.0971, 0.7855, 0.6872], ["O", 0.4499, 0.2685, 0.4961], ["O", 0.8421, 0.0125, 0.7057], ["Sr", 0.0697, 0.3564, 0.5494], ["Sr", 0.7169, 0.1603, 0.7486], ["Sr", 0.0854, 0.3374, 0.2293], ["O", 0.5589, 0.4855, 0.5607], ["O", 0.9541, 0.3892, 0.3691], ["Sr", 0.2434, 0.0895, 0.8323], ["Sr", 0.871, 0.8594, 0.131], ["Sr", 0.0664, 0.8314, 0.9059], ["O", 0.3013, 0.8031, 0.8345], ["O", 0.301, 0.4378, 0.888], ["Sr", 0.1335, 0.7468, 0.4771], ["Ga", 0.0017, 0.537, 0.3607], ["O", 0.7685, 0.8029, 0.2947], ["O", 0.5613, 0.1914, 0.24], ["O", 0.2312, 0.2978, 0.674], ["Sr", 0.5973, 0.4249, 0.9835], ["O", 0.0779, 0.5673, 0.2264], ["Sr", 0.9043, 0.3762, 0.8482], ["O", 0.0755, 0.4554, 0.7843], ["O", 0.8485, 0.447, 0.6631], ["Sr", 0.1174, 0.5166, 0.9943], ["O", 0.2517, 0.4011, 0.1359], ["Ga", 0.8287, 0.7256, 0.4122], ["Ga", 0.5114, 0.1226, 0.8799], ["O", 0.6071, 0.0178, 0.8163], ["Ga", 0.6197, 0.3282, 0.2602], ["O", 0.2433, 0.979, 0.6733], ["Sr", 0.3684, 0.2541, 0.276], ["O", 0.7764, 0.7034, 0.048], ["O", 0.6137, 0.2228, 0.9314], ["O", 0.5826, 0.7727, 0.7057], ["Sr", 0.434, 0.3624, 0.7008], ["O", 0.5275, 0.4931, 0.8133], ["O", 0.8109, 0.7151, 0.7852], ["Sr", 0.035, 0.1618, 0.0122], ["O", 0.7151, 0.3681, 0.1536], ["O", 0.4996, 0.4219, 0.3079], ["O", 0.1778, 0.2652, 0.9228], ["O", 0.192, 0.0305, 0.0327], ["Sr", 0.4583, 0.9328, 0.7061], ["O", 0.4958, 0.5719, 0.0751], ["O", 0.0656, 0.5602, 0.4953], ["Ga", 0.106, 0.1365, 0.3942], ["O", 0.0624, 0.8149, 0.1224], ["O", 0.8706, 0.9319, 0.951], ["Sr", 0.7629, 0.8482, 0.6204], ["O", 0.3488, 0.035, 0.2113], ["O", 0.3822, 0.233, 0.0638], ["O", 0.0039, 0.1621, 0.505], ["Sr", 0.3667, 0.9048, 0.3941], ["O", 0.2003, 0.2567, 0.3914], ["Sr", 0.8567, 0.1728, 0.3697], ["Sr", 0.6762, 0.8454, 0.8903], ["O", 0.9319, 0.7972, 0.4973]]}, "structure_after_r2scan": {"lattice_angstrom": [[12.743, -0.317, 0.14], [-0.317, 11.656, 0.553], [0.14, 0.553, 11.853]], "sites_fractional": [["Ga", 0.8168, 0.6346, 0.9225], ["Sr", 0.557, 0.0153, 0.1602], ["Sr", 0.7947, 0.4502, 0.4914], ["O", 0.5745, 0.8438, 0.068], ["Sr", 0.5989, 0.6598, 0.1471], ["O", 0.5559, 0.8971, 0.35], ["O", 0.1709, 0.9693, 0.4186], ["Sr", 0.9694, 0.635, 0.6868], ["O", 0.7294, 0.0309, 0.4763], ["Sr", 0.5076, 0.7292, 0.5108], ["O", 0.9589, 0.6113, 0.9389], ["Ga", 0.131, 0.6995, 0.1802], ["Sr", 0.2944, 0.1585, 0.5451], ["O", 0.8864, 0.6181, 0.3342], ["O", 0.4423, 0.0315, 0.9782], ["Sr", 0.7738, 0.2011, 0.0751], ["O", 0.7527, 0.0335, 0.2273], ["Sr", 0.408, 0.623, 0.8379], ["Ga", 0.1788, 0.3719, 0.7872], ["Ga", 0.3455, 0.0992, 0.064], ["Sr", 0.3835, 0.826, 0.0133], ["Sr", 0.6661, 0.5875, 0.7154], ["O", 0.6537, 0.3583, 0.401], ["O", 0.0353, 0.1123, 0.2502], ["O", 0.8789, 0.1689, 0.902], ["O", 0.2328, 0.7479, 0.2795], ["O", 0.0584, 0.0189, 0.8456], ["Sr", 0.1608, 0.9521, 0.2147], ["Ga", 0.286, 0.3454, 0.9886], ["O", 0.7984, 0.6331, 0.5669], ["Sr", 0.0414, 0.9649, 0.6337], ["Sr", 0.8714, 0.5066, 0.1454], ["Ga", 0.2518, 0.8308, 0.6969], ["O", 0.324, 0.7769, 0.5712], ["Sr", 0.327, 0.5672, 0.1813], ["O", 0.9619, 0.3414, 0.0695], ["Ga", 0.9154, 0.025, 0.8589], ["Ga", 0.697, 0.942, 0.3577], ["O", 0.7515, 0.4956, 0.891], ["Sr", 0.5754, 0.1509, 0.4499], ["O", 0.4366, 0.1727, 0.7627], ["O", 0.2037, 0.6831, 0.0463], ["Ga", 0.5221, 0.4284, 0.4291], ["O", 0.4331, 0.0399, 0.5127], ["O", 0.1151, 0.7688, 0.7137], ["O", 0.4343, 0.3041, 0.4735], ["O", 0.8567, 0.0023, 0.7234], ["Sr", 0.0351, 0.335, 0.5767], ["Sr", 0.7536, 0.1678, 0.7404], ["Sr", 0.0848, 0.3293, 0.233], ["O", 0.5368, 0.529, 0.5333], ["O", 0.9446, 0.377, 0.3717], ["Sr", 0.2437, 0.0975, 0.8266], ["Sr", 0.8518, 0.8372, 0.1681], ["Sr", 0.0548, 0.8127, 0.9343], ["O", 0.3395, 0.819, 0.8201], ["O", 0.2842, 0.4565, 0.8612], ["Sr", 0.1472, 0.7468, 0.4795], ["Ga", 0.0017, 0.5298, 0.3659], ["O", 0.7669, 0.8079, 0.3663], ["O", 0.557, 0.2077, 0.2453], ["O", 0.2212, 0.2918, 0.6739], ["Sr", 0.5814, 0.3965, 0.9689], ["O", 0.0774, 0.5486, 0.2276], ["Sr", 0.8974, 0.3784, 0.8572], ["O", 0.062, 0.4511, 0.7699], ["O", 0.8528, 0.341, 0.6554], ["Sr", 0.1105, 0.5115, 0.9795], ["O", 0.2419, 0.4009, 0.1197], ["Ga", 0.8625, 0.7203, 0.4448], ["Ga", 0.5304, 0.1202, 0.8698], ["O", 0.6128, 0.021, 0.7957], ["Ga", 0.6157, 0.3519, 0.2497], ["O", 0.2365, 0.9877, 0.6698], ["Sr", 0.3723, 0.2602, 0.2613], ["O", 0.7702, 0.677, 0.0618], ["O", 0.6343, 0.2058, 0.9371], ["O", 0.5813, 0.7746, 0.6766], ["Sr", 0.4223, 0.3675, 0.6804], ["O", 0.519, 0.4772, 0.7992], ["O", 0.7998, 0.7334, 0.7965], ["Sr", 0.0405, 0.1474, 0.0242], ["O", 0.7103, 0.3907, 0.138], ["O", 0.5041, 0.462, 0.2688], ["O", 0.1712, 0.2714, 0.9229], ["O", 0.2147, 0.0431, 0.0311], ["Sr", 0.467, 0.9459, 0.6936], ["O", 0.4492, 0.6214, 0.0356], ["O", 0.0533, 0.552, 0.503], ["Ga", 0.1093, 0.1075, 0.3886], ["O", 0.0374, 0.8102, 0.1486], ["O", 0.8755, 0.9232, 0.9805], ["Sr", 0.7641, 0.8615, 0.6232], ["O", 0.3605, 0.0469, 0.2132], ["O", 0.3908, 0.2555, 0.037], ["O", 0.0175, 0.138, 0.5025], ["Sr", 0.361, 0.9221, 0.3908], ["O", 0.2075, 0.2297, 0.3659], ["Sr", 0.873, 0.1485, 0.3751], ["Sr", 0.6973, 0.867, 0.9085], ["O", 0.96, 0.8037, 0.5203]]}, "run_times": ["r²SCAN and HSE06 on the channel's crystal in our DFT code (8 atoms): 44 s on 16 vCPUs (Intel Xeon).", "melt and quench of the insulator on the channel with PET-MAD, 10 runs (233 atoms): 810 to 2,174 s each on 16 vCPUs (AMD EPYC).", "r²SCAN relaxation of the stack in our DFT code, 10 runs (233 atoms): 256 to 824 s each on 16 vCPUs (AMD EPYC, Intel Xeon).", "melt, quench and vibrations of the glass with PET-MAD, on its energy's gradient, 6 runs (101 atoms): 3,035 to 3,146 s each on 4 vCPUs (AMD EPYC).", "r²SCAN relaxation of the glass in our DFT code, 6 runs (101 atoms): 178 to 667 s each on 16 vCPUs (AMD EPYC, Intel Xeon).", "levels of the glass in our DFT code, once with HSE06 and twice with dielectric-dependent PBE0, 6 runs (101 atoms): 271 to 488 s each on 16 vCPUs (AMD EPYC)."]}